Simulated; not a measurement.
{"formula": "Ta2Cr3Ge", "space_group": "P6_3/mmc", "property": "orbital make-up of the electronic states", "method": {"name": "r²SCAN, with Löwdin's projections of the states", "program": "our DFT code", "known_error": "In our tests on 61 crystals, our DFT code and VASP agreed within 0.05 eV on a centre and 1 point on a share nine times in ten, but another choice of orbitals often changes a share by 10 to 60% of itself, and typically moves a centre by 0.1 eV, or by 0.3 for an early metal's d and 0.7 for a metal's p."}, "notes": ["Our DFT code projects the states on free atoms' orbitals, made orthogonal by Löwdin's method, and our own script averages over energy, so counts and shares are approximate.", "A shell's centre is the mean energy of the middle 80% of its filled states, over all its element's atoms, and its marks are the means around their 10% and 90% points. Its count includes its share of the bonds, so a formally empty shell has one too.", "Energies are from the Fermi level, and states are counted down to −17 eV. A shell may have gaps between its marks, so its centre is a mean and needn't be a level. Weight in a distant band can pull a mark far out, and the centre too.", "Densities of states are of both spins, and are converged to about 5%, except beside narrow peaks and in dips. Those at the Fermi level are averaged over about 0.1 eV, so beside a steep edge they take in its tail.", "The rest of the states lies in shells that aren't named, such as most elements' outer s, or in no orbital, as between the atoms. Most metals' empty p shells aren't projected on, so their neighbours' counts and shares take in part of that weight.", "These states are calculated without spin–orbit coupling, which would split Ta 5d.", "The remaining notes are on the crystal's structure and ground state.", "r²SCAN puts the magnetic metals Cr, Fe and Co too low in energy beside many of their compounds, so one that has been made can seem unstable, most of all where that element is among its competing phases."], "structure": {"cell": {"a": 4.862, "c": 8.145}, "sites": [["Ta", "4f", "1/3", "2/3", 0.0667], ["Cr", "6h", 0.8251, 0.6502, 0.25], ["Ge", "2a", 0, 0, 0]], "relaxed_in": "r²SCAN", "starting_structure": "a calculated one from the Open Quantum Materials Database"}, "values": {"filled_shells": {"Ta 5d": {"electrons_per_atom": 4.0, "centre_eV": -2.38, "lower_mark_eV": -5.0, "upper_mark_eV": -0.7}, "Cr 3d": {"electrons_per_atom": 5.2, "centre_eV": -2.1, "lower_mark_eV": -4.2, "upper_mark_eV": -0.8}, "Ge 4s": {"electrons_per_atom": 1.2, "centre_eV": -10.07, "lower_mark_eV": -10.9, "upper_mark_eV": -4.8}, "Ge 4p": {"electrons_per_atom": 3.0, "centre_eV": -4.27, "lower_mark_eV": -6.3, "upper_mark_eV": -1.5}}, "states_at_the_fermi_level_per_eV_per_atom": 0.31, "mean_states_per_eV_per_atom_in_ranges_from_the_fermi_level": {"−1.5 to 0 eV": 0.91, "−0.3 to 0 eV": 0.34, "0 to 0.3 eV": 0.43, "0 to 1.5 eV": 1.12}, "shares_at_the_fermi_level_percent": {"Cr 3d": 56, "Ta 5d": 33, "Ge 4p": 4, "the rest": 7}, "states_at_the_fermi_level_per_eV_per_atom_of_its_element": {"Ta 5d": 0.3, "Cr 3d": 0.35, "Ge 4s": 0.005, "Ge 4p": 0.078}}, "ground_state": {"method": "r²SCAN", "program": "our DFT code", "energy_above_hull_meV_per_atom": 34, "magnetic_order": "none"}, "notes_on_the_results": {"notes": ["Within 1.5 eV of the Fermi level the density of states, per eV and atom and averaged over about 0.1 eV, is highest (1.95) at +1.05 eV. Within 1.5 eV of the Fermi level it is lowest (0.28) at −0.05 eV."]}, "run_times": {"this_property": ["Our DFT code, r²SCAN single point with density of states (12 atoms, 405 k-points, 2,048-point k-mesh for the density of states): 15 s on 16 vCPUs (AMD EPYC)."]}}